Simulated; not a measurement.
{"formula": "Ce3Sn", "space_group": "Pm-3m", "property": "a calculation that gave no result", "of": {"calculation": "magnetocrystalline anisotropy", "settings": {"functional": "r2SCAN", "self-consistent": false}}, "method": {"name": "magnetocrystalline anisotropy, for the crystal as relaxed in r²SCAN", "program": "dft"}, "notes": ["The remaining notes are on the crystal's structure and ground state.", "r²SCAN leaves the 4f electron of trivalent Ce at the Fermi level, which can make an insulator a metal. A partly filled 4f shell has several states in r²SCAN, and a calculation can end in one that is up to 0.1 eV per atom above the lowest.", "r²SCAN can give a metal moments that are too large, or that the real one lacks, and can choose the wrong order."], "structure": {"cell": {"a": 4.874}, "sites": [["Ce", "3c", 0, 0.5, 0.5], ["Sn", "1a", 0, 0, 0]], "relaxed_in": "r²SCAN", "starting_structure": "a measured one from the Crystallography Open Database"}, "ground_state": {"method": "r²SCAN", "program": "dft", "energy_above_hull_meV_per_atom": 0, "magnetic_order": "ferromagnetic"}, "notes_on_the_results": {"notes": ["No orbital moments are given, since the spins' response to spin–orbit coupling could not be solved. By its cubic symmetry the crystal has no anisotropy of second order."]}, "run_times": {"this_calculation": ["r²SCAN single point with force-theorem magnetic anisotropy, stopped by an error (4 atoms, 500 k-points, spin-polarised): 17 s on 16 vCPUs (AMD EPYC)."]}}